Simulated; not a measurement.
{"formula": "Cs2TlPu3O12", "space_group": "C2/m", "property": "relaxed structure and formation energy", "method": {"name": "r²SCAN", "program": "dft", "known_error": "On compounds of Pa to Cm in our tests, with or without rVV10, it missed over 50 measured formation enthalpies by 0.07 to 0.08 eV per atom and 147 volumes by 2.2% on average."}, "notes": ["A learned potential took the relaxation's first steps, and DFT finished it. No distortion of lower symmetry was looked for, except any that an order of spins or orbitals brings, so the crystal may be unstable against one.", "The values with spin–orbit coupling rest on a further run, with no atom moved and the spins started along c. All the others leave it out. With Pa to Cm we haven't tested the coupling's effect on the formation energy against measurement, and it can differ much between functionals and between programs.", "The hull is built from a list of measured and predicted phases of these elements, in the same method. Most of those were relaxed by a learned potential and then loosely by DFT, which in a few left the potential's cell as it was.", "In our tests the cohesive energies of Th to Cm missed by up to 1 eV per atom.", "Without spin–orbit coupling, which lowers free atoms of Tl, Pb, Bi and Po, the cohesive energy is too high.", "The density takes Pu's mass number as 244.", "A label such as Pu1 counts that element's sites, in the structure's order.", "The formation energy is relative to bcc Cs, hcp Tl, distorted δ-Pu (not its usual form, antiferromagnetic in r²SCAN, unlike the real metal) and O₂ molecules.", "Our list of phases has no other structure of this formula, so none was compared.", "A partly filled 5f shell has several states in r²SCAN, and a calculation can end in one that is up to 0.1 eV per atom above the lowest, with another gap and another ranking of the magnetic orders. An order of the 5f electrons can distort a crystal far more here than it really does: in our tests it strained a cubic one by 3.5%.", "The moments on plutonium are the spins alone, without the orbital moment, which opposes the spin and is usually as large or larger. The real moments on plutonium, and their order, may be quite different, or they may vanish.", "Plutonium has no stable isotope, so this crystal is radioactive.", "With spin–orbit coupling a gap in r²SCAN is usually too narrow, so it needn't be nearer the real one than the gap without.", "r²SCAN can choose the wrong magnetic order, or give one to a crystal that really has none."], "caution": "Some of these results are doubtful; see the notes after them.", "values": {"formation_energy_eV_per_atom": -2.283, "energy_above_hull_meV_per_atom": 35, "cohesive_energy_eV_per_atom": 4.91, "band_gap_eV": 0.69, "gap_is_direct": false, "least_direct_gap_eV": 0.79, "density_g_per_cm3": 7.17, "volume_Å3_per_atom": 17.95, "magnetic_order": "ferromagnetic", "kind_of_order_is_decided_in_this_method": false, "net_moment_μB_per_formula_unit": 5.0, "formation_energy_with_spin_orbit_eV_per_atom": -2.353, "band_gap_with_spin_orbit_eV": 0.55, "dimensions_of_bonding": 3, "is_polar": false, "nearest_neighbours_Å": {"Pu–O": 1.79, "Tl–O": 2.01, "Cs–O": 3.15}, "neighbours": {"Cs": "10 O at 3.15 to 3.54 Å [4 more O at 3.99 to 4.01 Å]", "Tl": "8 O (2 at 2.01, 2 at 2.48 and 4 at 2.84 Å, the nearest two 180° apart)", "Pu1": "6 O (4 at 1.94 and 2 at 2.14 Å) [PuO₆ octahedron, uneven bonds]", "Pu2": "6 O (2 at 1.79, 2 at 2.17 and 2 at 2.30 Å, the nearest two 180° apart) [PuO₆ octahedron, uneven bonds, angles 86 to 94°]", "O1": "1 Tl at 2.01 Å, 1 Pu at 2.14 Å and 1 Cs at 3.15 Å", "O2": "2 Pu at 2.17 Å (131° apart), 1 Tl at 2.48 Å and 1 Cs at 3.46 Å", "O3": "1 Pu at 1.79 Å, 1 Tl at 2.84 Å and 2 Cs at 3.22 and 3.30 Å", "O4": "2 Pu at 1.94 and 2.30 Å (137° apart) and 2 Cs at 3.37 and 3.54 Å"}, "shortest_distances_of_other_pairs_Å": {"Tl–Pu": 3.7, "Pu–Pu": 3.95}, "lowest_mixture_of_other_formulas": [{"formula": "CsPuO4", "space_group": "P2_1/c", "share_of_atoms": 0.667, "formation_energy_eV_per_atom": -2.418, "structure_is_by_analogy": true}, {"formula": "PuO2", "space_group": "Fm-3m", "share_of_atoms": 0.167, "formation_energy_eV_per_atom": -3.581, "structure_is_from": "the Materials Project"}, {"formula": "Tl2O3", "space_group": "Ia-3", "share_of_atoms": 0.139, "formation_energy_eV_per_atom": -0.783, "structure_is_from": "the Materials Project"}, {"formula": "O2", "space_group": "C2/m", "share_of_atoms": 0.028, "formation_energy_eV_per_atom": -0.028, "structure_is_from": "the Materials Project"}], "energy_above_that_mixture_meV_per_atom": 35}, "structure": {"cell": {"a": 12.536, "b": 7.9, "c": 7.747, "beta": 122.63}, "sites": [["Cs", "4i", 0.3662, 0, 0.6114], ["Tl", "2a", 0, 0, 0], ["Pu", "2c", 0, 0, 0.5], ["Pu", "4e", 0.25, 0.25, 0], ["O", "4i", 0.0705, 0, 0.3028], ["O", "4i", 0.2213, 0, 0.0848], ["O", "8j", 0.1138, 0.3117, 0.0032], ["O", "8j", 0.1238, 0.174, 0.6605]], "relaxed_in": "r²SCAN", "before_relaxation": {"source": "a calculated one from the Alexandria database", "space_group": "R-3m", "cell": {"a": 7.97, "c": 18.829}, "sites": [["Cs", "6c", 0, 0, 0.3795], ["Tl", "3a", 0, 0, 0], ["Pu", "9d", 0.5, 0, 0.5], ["O", "18h", 0.1268, 0.8732, 0.1812], ["O", "18h", 0.1397, 0.8603, 0.9343]]}}, "notes_on_the_results": {"notes": ["The crystal's relaxation began in space group R-3m with 18 atoms in the primitive cell, and didn't keep that symmetry.", "Through its 8 O, Tl shares edges with 4 Pu, and corners with 2 Pu. Through its 6 O, Pu1 shares corners with 2 Tl and 4 Pu (Pu–O–Pu 137°). Through its 6 O, Pu2 shares edges with 2 Tl, and corners with 4 Pu (Pu–O–Pu 131 to 137°). That count leaves out Cs.", "The magnetic order is undecided, since the lowest states are too close to rank with confidence.", "The gap depends on the order: in r²SCAN and on the same k-points, another state, with a net moment of 1.0 μB per formula unit, has a gap that is 0.27 eV wider.", "The band gap is indirect, from the zone-boundary point k = (1, 0, 0) to the zone-boundary point k = (1, 0, −0.5). Both edges of the gap belong to the majority spin. The least direct gap within one spin lies at Γ. r²SCAN puts the filled 5f levels of plutonium too high and the empty ones too low, so the real gap may be much wider than r²SCAN's, as it was by 1.5 to 2 eV in our tests of three dioxides. Here k is in the reciprocal axes of the conventional cell.", "Spin–orbit coupling changes the gap by at most a third, and on average narrows the direct gaps by under a third of the least one, so the bands are taken not to be inverted by it."]}, "run_times": {"relaxation_and_ground_state": ["The learned potential PET-OMat, first guess at the structure, which DFT may not use (18 atoms): 10 s on 4 vCPUs (Intel Xeon).", "r²SCAN single point, 4 runs (18 atoms): from 19 s (3×3×3 k-mesh, spin-polarised) to 94 s (4×4×4 k-mesh, spin-polarised, light settings) on 4 vCPUs, summing to 3.5 min.", "r²SCAN single point, 29 runs (spin-polarised): from 16 s (36 atoms, 32 k-points, light settings) to 13 min (36 atoms, 75 k-points) on 16 vCPUs, summing to 72 min.", "r²SCAN relaxation, 17 runs (spin-polarised): from 19 s (18 atoms, 3×3×3 k-mesh, 3 steps) to 28 min (36 atoms, 75 k-points, 4 steps) on 16 vCPUs, summing to 93 min.", "r²SCAN relaxation (36 atoms, 36 k-points, spin-polarised, 12 steps): 15 min on 32 vCPUs (AMD EPYC).", "r²SCAN relaxation, with its SCF unconverged (36 atoms, 36 k-points, spin-polarised): 10 min on 16 vCPUs (Intel Xeon).", "r²SCAN single point with band energies, 3 runs (18 atoms, spin-polarised): from 2.1 min (48 k-points, bands at 14 k-points) to 4.9 min (5×5×5 k-mesh, bands at 146 k-points) on 16 vCPUs (Intel Xeon), summing to 11 min.", "r²SCAN+SOC single point with band energies, 2 runs (18 atoms, 48 k-points): 5.9 min (bands at 14 k-points) and 13 min (with a search for the band edges over many further k-points) on 16 vCPUs (Intel Xeon).", "Together these used 63 vCPU-hours."]}}